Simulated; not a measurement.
{"formula": "Li4Cr3Sn2V3O16", "space_group": "P1", "property": "Mössbauer parameters", "of": {"nucleus": "119Sn"}, "method": {"name": "r²SCAN", "program": "dft", "known_error": "In our tests its isomer shifts missed 27 measured ones by 0.12 mm/s on average, and its splittings were typically a quarter off, and too large for tin(II)."}, "notes": ["The parameters are for atoms at rest. Velocities are for the γ ray of 23.87 keV. They are calculated without the U, on the structure and in the magnetic order that r²SCAN+U gave. The splitting has the sign of eQVzz, for the excited level's tabulated quadrupole moment Q of −132 mb (Stone, IAEA, INDC(NDS)-0833, 2021). A site's number counts its element's sites in the structure's order.", "The hyperfine field rests on the calculated magnetic order, leaves out its orbital and dipolar parts, and isn't given as a value. At Sb in Pd₂MnSb it was 15% too large (Phys. Rev. C 13, OSTI 7362589).", "The isomer shift is against CaSnO₃ or SnO₂, from the density at the nucleus by a straight line that is fitted to the measured shifts of 27 sites. How well it ranks similar crystals hasn't been tested.", "Spin–orbit coupling is left out, which can move the gradients at and beside Sn. In our tests it moved some heavy elements' by next to nothing, and Bi's in Bi₂Se₃ by over half.", "The gradients are those of the magnetic state, whose order, uneven filling of the orbitals or slight distortion can give a site a gradient or an asymmetry that the structure's symmetry forbids.", "The remaining notes are on the crystal's structure and ground state.", "In our tests on oxides, the gap in r²SCAN with a U missed measured ones by 0.5 eV on average, and was about as often too wide as too narrow.", "r²SCAN+U can choose the wrong magnetic order, or give one to a crystal that really has none."], "caution": "The crystal's structure or ground state is in some doubt; see the notes after the results.", "values": {"sites": {"Sn1": {"isomer_shift_mm_per_s": 0.23, "quadrupole_splitting_mm_per_s": 0.24, "Vzz_1e21_V_per_m2": -2.83, "asymmetry": 0.21, "Vzz_axis": "at 60° to its shortest bond (to O)", "contact_hyperfine_field_T": null}, "Sn2": {"isomer_shift_mm_per_s": 0.27, "quadrupole_splitting_mm_per_s": 0.31, "Vzz_1e21_V_per_m2": -3.59, "asymmetry": 0.53, "Vzz_axis": "at 60° to its shortest bond (to O)", "contact_hyperfine_field_T": null}}, "mean_isomer_shift_mm_per_s": 0.25}, "structure": {"cell": {"a": 5.83, "b": 5.876, "c": 9.65, "alpha": 89.8, "beta": 89.55, "gamma": 60.12}, "sites": [["Li", "1a", 0, 0, 0], ["Li", "1a", -0.0008, 1.0006, 0.502], ["Li", "1a", 0.343, 0.3315, 0.1004], ["Li", "1a", 0.6751, 0.6682, 0.5983], ["Cr", "1a", 0.1732, 0.1698, 0.7806], ["Cr", "1a", 0.3433, 0.8297, 0.2815], ["Cr", "1a", 0.8337, 0.34, 0.281], ["Sn", "1a", 0.3321, 0.3339, 0.5013], ["Sn", "1a", 0.6693, 0.6631, 0.003], ["V", "1a", 0.1761, 0.656, 0.783], ["V", "1a", 0.6565, 0.1766, 0.7753], ["V", "1a", 0.8326, 0.829, 0.2752], ["O", "1a", 0.0388, 0.4809, 0.6575], ["O", "1a", 0.1619, 0.6809, 0.396], ["O", "1a", 0.1616, 0.1586, 0.395], ["O", "1a", 0.3254, 0.8348, 0.8921], ["O", "1a", 0.3628, 0.3109, 0.8914], ["O", "1a", 0.4909, 0.0348, 0.6549], ["O", "1a", 0.4934, 0.4804, 0.6539], ["O", "1a", 0.5205, 0.5181, 0.1581], ["O", "1a", 0.5256, 0.9652, 0.1563], ["O", "1a", 0.6818, 0.6769, 0.3863], ["O", "1a", 0.6811, 0.1603, 0.3934], ["O", "1a", 0.8438, 0.3183, 0.8967], ["O", "1a", 0.8465, 0.8321, 0.8925], ["O", "1a", 0.9729, 0.521, 0.1569], ["O", "1a", 0.9898, 0.0099, 0.6884], ["O", "1a", 0.9981, 0.9934, 0.1869]], "relaxed_in": "r²SCAN+U (U = 1 eV on Cr and 1 eV on V)", "starting_structure": "a calculated one from the Materials Project"}, "ground_state": {"method": "r²SCAN+U", "program": "dft", "energy_above_hull_meV_per_atom": 10, "magnetic_order": "antiferromagnetic"}, "notes_on_the_results": {"notes": ["At Sn1 the calculation gives a contact hyperfine field of size 14.0 T.", "At Sn2 the calculation gives a contact hyperfine field of size 12.3 T.", "By Löwdin's projections, Sn1's valence shell holds 0.85 s and 1.47 p electrons, of which the p orbital along the axis of Vzz holds 0.50 electrons, and the two across it 0.48 each on average; Sn2's valence shell holds 0.86 s and 1.47 p electrons, of which the p orbital along the axis of Vzz holds 0.50 electrons, and the two across it 0.48 each on average. These counts move charge from anions to cations, so they compare only between sites with like neighbours, and to about 0.03 electron. In our tests an imbalance of under 0.2 electron followed the gradient poorly. In a few test crystals an s electron was worth about +3.6 mm/s of shift, and a p electron −0.4.", "The remaining notes are on the crystal's structure and ground state.", "The electrons with a U may settle in several states, and this is the lowest that a search found in this cell."]}, "run_times": {"this_property": ["r²SCAN single point, 3 runs (56 atoms, spin-polarised): from 2.4 min (16 k-points) to 11 min (64 k-points) on 16 vCPUs (Intel Xeon), summing to 24 min.", "r²SCAN single point with electric field gradients (56 atoms, 64 k-points, spin-polarised): 5.5 min on 16 vCPUs (Intel Xeon).", "Together these used 7.8 vCPU-hours."]}}